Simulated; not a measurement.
{"formula": "MgHgO2", "space_group": "R-3m", "property": "self-trapping of a carrier as a small polaron", "of": {"carrier": "electron"}, "method": {"name": "r²SCAN supercell at one k-point, searched from several distortions in PBEsol, with the carrier's self-interaction avoided by taking its energy from an orbital of the distorted, neutral cell and its forces from a run with a twentieth of it, and corrected for the cell's size", "program": "VASP 6.6.1, with our DFT code for the permittivities, and pydefect 0.10.1 for the correction", "known_error": "In 34 cases in oxides and halides, of which only three were free holes, it agreed with measurement on whether a carrier traps itself."}, "notes": ["A starting distortion around a single atom was calculated for Hg, and for no other element.", "The values leave out spin–orbit coupling.", "The remaining notes are on the crystal's structure and ground state.", "The gap in r²SCAN is typically 20 to 30% too narrow, by our tests.", "With spin–orbit coupling a gap in r²SCAN is usually too narrow, so it needn't be nearer the real one than the gap without."], "structure": {"cell": {"a": 3.199, "c": 18.042}, "sites": [["Mg", "3a", 0, 0, 0], ["Hg", "3b", 0, 0, 0.5], ["O", "6c", 0, 0, 0.3905]], "relaxed_in": "r²SCAN", "starting_structure": "a calculated one, made by putting other elements into a structure from the Materials Project or the Crystallography Open Database and relaxing it with the learned potential PET-OMat"}, "values": {"trapping_energy_eV": 0.0}, "ground_state": {"method": "r²SCAN", "program": "our DFT code", "energy_above_hull_meV_per_atom": 0, "magnetic_order": "none"}, "notes_on_the_results": {"notes": ["The supercell has 64 atoms, and its images lie 9.5 Å apart. In that cell, at one mean-value k-point, away from Γ, VASP relaxed two starting distortions with PBEsol, and then with r²SCAN the two lowest that stayed localised. In r²SCAN, at that k-point, the undistorted cell's lowest empty orbital is 52% on O and 44% on Hg, counting only what lies within spheres about the atoms, which would miss much of it if it is s-like. The electron's level is the energy of the lowest empty orbital of the distorted, neutral cell.", "A localised electron is only metastable, and costs 0.20 eV more than a free one at the conduction-band bottom. So the trapping energy is given as 0. Its level lies 0.36 eV below that edge, and the distortion costs 0.56 eV.", "22% of its orbital is on one Hg, with 33% in all on two O nearby. The Hg's 2 bonds to O, of 1.99 Å, lengthen by 0.13 Å.", "These energies already include pydefect's correction for the cell's small size, mostly for the ions' polarisation beyond it. It lowers the electron's energy by 0.16 eV and deepens its level by 0.32 eV, but those parts depend on the supercell, and only the totals belong to the crystal. The correction uses a high-frequency permittivity of 4.4 to 5.6 by axis, and a static permittivity of 7.3 to 9.9 by axis."]}, "run_times": {"this_property": ["Our DFT code, r²SCAN single point (4 atoms, 196 k-points): 3 s on 4 vCPUs (AMD EPYC 9R45).", "Our DFT code, r²SCAN DFPT Γ-point phonons, permittivity and Born charges with their ground state (4 atoms, 338 k-points, further k-points of its own for the field's response): 25 s on 4 vCPUs (Intel Xeon 6975P-C).", "pydefect, finite-size charge corrections, 4 runs: 3 to 4 s each on 4 vCPUs (AMD EPYC), summing to 15 s."]}}